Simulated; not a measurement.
{"formula": "Li3Zn2SbO6", "space_group": "C2/m", "property": "point defect", "of": {"defect": "W on Sb's site"}, "method": {"name": "HSE06 supercell at one k-point, with the atoms held where r²SCAN left them after a search in PBEsol, and corrected for its size", "program": "VASP 6.6.1, with our DFT code for the band gap and the permittivities, and pydefect 0.10.1 for the correction"}, "notes": ["Charges from +1 to −1 were calculated, in a supercell of 96 atoms whose images lie 10.4 Å apart. There, at one mean-value k-point, away from Γ, VASP relaxed eleven defect structures with PBEsol, and then, with r²SCAN, the best at each charge that the defect held. A relaxation stops, often at its first step in the second functional, once it is predicted to gain under 4 meV more in the first or 8 meV in the second, and that gain is counted. One that runs out of steps may have up to 50 meV left. The size correction (after Kumagai and Oba) uses a static permittivity of 14 to 25 by axis.", "Where W has a partly filled d or f shell, its levels are less sure, since its structures and spins come from semilocal functionals, and a hybrid too can misplace such a shell.", "Each charge's spin was chosen at a k-point that splits degenerate levels, and in PBEsol unless another came close there, so a higher one may be the true one. Only the nearest neighbours are listed, so longer bonds may be left out.", "Spin–orbit coupling is left out, though it is strong in the 5d shell of W, so any level or spin that involves that shell is less sure.", "The remaining notes are on the crystal's structure and ground state.", "The gap in r²SCAN is typically 20 to 30% too narrow, by our tests."], "caution": "Some of these results are doubtful; see the notes after them.", "structure": {"cell": {"a": 5.246, "b": 9.035, "c": 5.181, "beta": 110.21}, "sites": [["Li", "2a", 0, 0, 0], ["Li", "4g", 0, 0.329, 0], ["Zn", "4h", 0, 0.1664, 0.5], ["Sb", "2d", 0, 0.5, 0.5], ["O", "4i", 0.263, 0, 0.7284], ["O", "8j", 0.235, 0.3425, 0.7356]], "relaxed_in": "r²SCAN", "starting_structure": "a calculated one from the Materials Project"}, "values": {"host_band_gap_eV": 4.55, "stable_charges": [1, 0, -1], "transition_levels": [{"charges": "+1/0", "above_valence_band_eV": 3.27, "below_conduction_band_eV": 1.28}, {"charges": "0/-1", "above_valence_band_eV": 4.03, "below_conduction_band_eV": 0.52}]}, "ground_state": {"method": "r²SCAN", "program": "our DFT code", "energy_above_hull_meV_per_atom": 13, "magnetic_order": "none"}, "notes_on_the_results": {"notes": ["VASP then ran HSE06 on three of the defect's structures and on the perfect cell, with the atoms held. Those are the states that were stable in r²SCAN or might become so, with any other spin that lay lowest in PBEsol but that neither of the two could hold, and the hybrid hasn't tested any other charge. The valence-band top is the perfect cell's highest level, moved by r²SCAN's step from its k-point to the true top, and the gap of 4.5 eV is HSE06's by our DFT code. These values leave out spin–orbit coupling, which hardly changes the ground state's gap.", "As the Fermi level rises through the gap, the defect's charge goes from +1 to 0, then −1. (+1/0) lies 3.27 eV above the valence-band top and 1.28 eV below the conduction-band bottom. (0/−1) lies 4.03 eV above the valence-band top and 0.52 eV below the conduction-band bottom.", "Counting from the valence-band top, the study from r²SCAN's energies, in the same gap, has (+1/0) at 3.50 eV; (0/−1) at 4.20 eV.", "At a charge of +1, it has 6 O at 1.94 Å, where Sb had 6 O at 2.00 Å. At a charge of 0, with one unpaired electron and 82% of the atoms' spin on one W, it has 6 O at 1.92 to 2.03 Å, where Sb had 6 O at 2.00 Å. At a charge of −1, with two unpaired electrons and 89% of the atoms' spin on one W, it has 6 O at 2.03 to 2.11 Å, where Sb had 6 O at 2.00 Å.", "HSE06 often makes so wide a gap too narrow, by a few tenths of an eV or, in the widest, by over 2 eV, so levels may lie further from one edge or both than is given, and one just inside the true gap may be missed."], "on_the_method": {"known_error": "Twenty donors' levels were 0.13 eV from measured ones on average, but the eight deeper than 0.1 eV were 0.3 off and the worst 1.2."}}, "run_times": {"this_property": ["Our DFT code, r²SCAN single point (12 atoms, 100 k-points): 9 s on 4 vCPUs (AMD EPYC).", "Our DFT code, HSE06 single point with band energies (12 atoms, 40 k-points, bands at 2 k-points): 23 s on 16 vCPUs (AMD EPYC).", "Our DFT code, r²SCAN single point with band energies (12 atoms, 180 k-points, bands at 4 k-points): 12 s on 4 vCPUs (AMD EPYC).", "Our DFT code, r²SCAN DFPT Γ-point phonons, permittivity and Born charges with their ground state (12 atoms, 100 k-points, further k-points of its own for the field's response): 21 s on 16 vCPUs (AMD EPYC).", "pydefect, finite-size charge corrections, 13 runs: 2 to 4 s each on 4 vCPUs, summing to 37 s.", "Its runs, timed or not, include those on the perfect crystal, and the semilocal search for the defect's structures."]}}